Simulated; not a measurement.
{"formula": "Y3Pd3Cu", "space_group": "Imm2", "property": "Bader charges", "method": {"name": "r²SCAN, with Bader's analysis of the density", "program": "our DFT code", "known_error": "In our tests on over 100 crystals, our DFT code's and VASP's mean charges of an element differed by 0.01 e in the median, and by about 0.3 e at most, in perchlorates, where our DFT code's match a calculation with all the electrons."}, "notes": ["Sites are numbered by element in the order of the structure's list, and are given only where an element's atoms differ by 0.05 e or more.", "A Bader charge is not an oxidation state: in a salt it's usually smaller, and in an alloy it also counts how the atoms share the space.", "Our own script averages the atoms' charges, and gives any maximum of the density on a bond between two like atoms of a non-metal or metalloid to those atoms.", "Electrons between the atoms, as in an electride, count as an atom's unless the density has a maximum there."], "structure": {"cell": {"a": 3.768, "b": 4.188, "c": 18.839}, "sites": [["Y", "2a", 0, 0, 0], ["Y", "2a", 0, 0, 0.3702], ["Y", "2b", 0, 0.5, 0.1836], ["Pd", "2a", 0, 0, 0.5284], ["Pd", "2a", 0, 0, 0.8318], ["Pd", "2b", 0, 0.5, 0.6219], ["Cu", "2b", 0, 0.5, 0.752]], "relaxed_in": "r²SCAN", "starting_structure": "a calculated one from the Alexandria database"}, "values": {"mean_charges_e": {"Y": 1.69, "Pd": -1.47, "Cu": -0.68}, "charges_of_unlike_sites_e": {"Y1": 1.65, "Y2": 1.64, "Y3": 1.79, "Pd1": -1.52, "Pd2": -1.63, "Pd3": -1.26}, "mean_basin_volumes_Å3": {"Y": 16.1, "Pd": 27.0, "Cu": 19.0}}, "ground_state": {"method": "r²SCAN", "program": "our DFT code", "energy_above_hull_meV_per_atom": 55, "magnetic_order": "none"}, "run_times": {"this_property": ["Our DFT code, r²SCAN single point with Bader charges (7 atoms, 640 k-points): 58 s on 4 vCPUs (Intel Xeon)."]}}